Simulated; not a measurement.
{"material": "amorphous SiO₂/largely crystalline HfO₂ with an oxide layer of 50% Lu and 50% P", "family": "dipole layers between amorphous silica and largely crystalline hafnia", "design": {"dopant": "P", "codopant": "Lu", "share": 50}, "added_cations_1e14_per_cm2": {"Lu": 3.63, "P": 3.63}, "method": "Learned potentials made this structure. NEP89 quenched the two films, and PET-MAD relaxed them, and then, with every mass set to 25 u, melted the middle of the stack at 5000 K, held it at 3200 K for 4.5 ps, cooled it to 1400 K in 9 ps and then to 100 K, and relaxed it. r²SCAN at 500 eV (PAW, Γ point, dipole correction) then relaxed it for up to 12 steps, towards 0.12 eV/Å. Atoms tagged 0 stayed where the potentials put them, and those tagged 2 moved as one body. The undoped stacks' and crystalline oxides' values were calculated beforehand in the DFT code, with the same PAW files. A threshold shift is the vacuum step of a blank, which is the same stack with a layer of HfO₂, less this stack's. In trials with P alone, no chain of bonds joined the silica to the hafnia in 3 of 16 cells. The shift of such a cell is that of two separate faces with the oxide between them, and not of a bonded gate stack.", "check_against_measurements": "This method missed its check: for six elements, differences between mean shifts were 0.32 V off, where 0.25 was allowed and predicting no change gives 0.44. That supports a large change's direction, and not its size. The other quantities are unchecked. No measured shift was compared for Lu. No measured shift was compared for P.", "limits": "There is no silicon channel, gate metal or fixed charge, and the layer was put at the interface by hand. The potentials have no explicit long-range electrostatics. PET-MAD's energies favour large dipoles more than r²SCAN's do, so it probably exaggerates differences between layers. The slab's free faces can set its gap. The melt's height is fixed by an assumed volume for each oxide, which the added thickness mostly repeats.", "note": "This is one small glass. Its step scatters from glass to glass by 0.6 to 1.2 V, depending on the layer, so only the mean of many is a prediction. A state's shares are as the DFT code divides it among the atoms, and another division would give other shares.", "zero_of_the_shifts": "The blank only adds HfO₂ to HfO₂, which should shift nothing, yet its vacuum step lies 0.26 ± 0.05 V from that of the stack with no layer, for an unknown cause. So the zero of these shifts is unsure by about that much, and those from the blank were mostly more negative than the measured ones.", "threshold_shift_of_all_cells_V": {"mean": -0.295, "standard_error": 0.094, "cells": 126, "mean_from_the_stack_with_no_layer": -0.034}, "r2SCAN": {"vacuum_step_hafnia_less_silica_eV": -1.613, "slab_gap_eV": 3.792, "highest_filled_state_shares": {"O": 0.93, "Si": 0.03, "Hf": 0.0, "P": 0.0, "Lu": 0.03}, "lowest_empty_state_shares": {"O": 0.38, "Si": 0.0, "Hf": 0.62, "P": 0.0, "Lu": 0.0}, "threshold_shift_V": -0.241, "largest_force_left_eV_per_angstrom": 0.065, "dopants": {"Lu": {"effective_coordination_number": 4.85, "oxygen_bond_angstrom": 2.187, "share_of_its_oxygens_on_Si": 0.53, "share_of_its_oxygens_on_Hf": 0.24}, "P": {"effective_coordination_number": 3.91, "oxygen_bond_angstrom": 1.54, "share_of_its_oxygens_on_Si": 0.0, "share_of_its_oxygens_on_Hf": 0.69}}, "Si_O_Si_bridges": 43, "oxygens_on_one_Si": 10, "O_O_bonds": 0}, "structure_from_the_learned_potentials": {"cell_angstrom": [10.5, 10.5, 30.0], "elements": "O O O O O O O O O O Si O O Si O Si O Si Si Si O O Si O Si Si O O O O O O O O O Si Si Si Si O O O O Si Si Si Si O O O O O O Si O Si Si Si O Si Si O O O Si O O O O O O O Hf O O Hf O O O Hf Hf O Hf O Hf Hf Hf Hf O Hf O O Hf O O O Hf Hf Hf O O O O O O O O O O O O Hf Hf O Hf Hf O O O Hf O O Hf O O O O O Hf O O O O O O Hf O O Hf O O O O Hf P O O O P O Lu O Lu O Lu O O O O O P O O O Lu P O O", "tags": "000000101001100110010111001110000001011111110011010100101011101010111111111211222211112211212122112222211112221211221211111121212122122122112222111111111111111111111111", "positions_angstrom": [[5.554, 1.892, 6.392], [6.562, 4.452, 5.884], [10.26, 9.547, 7.83], [0.335, 1.472, 8.948], [4.855, 10.169, 7.757], [3.696, 0.195, 5.416], [9.492, 2.734, 11.476], [0.95, 10.071, 5.503], [8.72, 8.416, 14.09], [6.982, 8.707, 7.858], [5.445, 3.518, 6.686], [3.993, 6.112, 10.818], [3.755, 3.565, 11.69], [2.313, 3.588, 6.32], [0.058, 5.784, 8.095], [3.483, 7.048, 9.624], [10.404, 4.579, 13.216], [0.138, 5.9, 6.481], [1.889, 1.726, 8.552], [3.858, 5.118, 12.058], [4.656, 7.613, 8.662], [2.376, 6.109, 8.922], [8.797, 7.124, 17.725], [7.872, 3.544, 9.653], [2.177, 0.62, 5.876], [10.296, 10.442, 9.158], [7.247, 3.862, 12.16], [3.198, 0.934, 12.409], [7.218, 1.356, 11.154], [8.821, 9.131, 5.799], [3.919, 3.954, 6.228], [5.776, 3.847, 8.276], [0.394, 7.495, 6.131], [2.238, 0.575, 7.484], [6.264, 9.827, 5.616], [2.018, 7.189, 13.561], [7.304, 8.705, 6.244], [2.802, 2.186, 11.508], [0.839, 5.868, 9.478], [6.085, 8.106, 13.921], [8.745, 10.386, 9.714], [6.47, 5.596, 10.366], [1.357, 8.176, 12.433], [0.189, 3.763, 11.885], [7.601, 5.665, 6.326], [6.919, 4.729, 9.08], [7.438, 10.289, 10.698], [2.774, 5.775, 13.094], [7.612, 5.646, 7.949], [2.789, 8.363, 10.26], [9.173, 5.46, 5.88], [10.2, 2.619, 15.504], [2.057, 3.175, 7.867], [10.387, 9.056, 6.287], [0.682, 9.842, 10.381], [5.102, 0.3, 6.272], [6.744, 5.383, 11.968], [5.566, 8.991, 8.622], [0.61, 4.678, 10.538], [1.27, 8.429, 10.839], [7.947, 2.811, 11.106], [7.103, 7.134, 5.789], [5.301, 5.416, 12.846], [1.957, 2.213, 5.454], [7.495, 8.143, 13.12], [1.336, 4.87, 5.97], [6.069, 9.68, 10.003], [7.631, 6.605, 12.48], [1.402, 2.72, 12.067], [0.38, 7.243, 10.211], [2.771, 1.775, 9.917], [7.622, 9.279, 11.943], [5.073, 2.755, 19.188], [7.707, 3.917, 17.336], [6.342, 4.072, 19.897], [1.396, 7.301, 23.052], [7.486, 6.605, 18.501], [6.825, 1.61, 18.796], [8.396, 5.935, 24.528], [10.147, 4.636, 24.156], [4.899, 2.052, 23.055], [4.899, 5.932, 24.524], [10.117, 6.069, 20.509], [8.624, 8.662, 17.18], [1.342, 3.52, 18.634], [1.336, 8.593, 19.196], [6.645, 9.884, 24.154], [6.649, 4.639, 24.155], [10.139, 2.421, 18.925], [7.833, 10.272, 18.203], [6.645, 8.412, 22.762], [8.716, 4.75, 20.151], [1.396, 2.05, 23.056], [1.472, 7.206, 20.83], [1.395, 8.741, 24.577], [8.394, 0.683, 24.531], [4.847, 9.508, 18.007], [10.248, 0.915, 20.45], [10.144, 9.886, 24.155], [3.147, 3.161, 22.77], [10.147, 3.162, 22.768], [8.393, 8.741, 24.574], [4.9, 3.492, 24.581], [9.313, 6.41, 16.373], [1.216, 9.861, 20.729], [4.899, 6.573, 20.703], [3.22, 0.105, 16.227], [4.893, 0.682, 24.526], [10.147, 8.412, 22.765], [3.146, 8.413, 22.764], [9.494, 10.031, 19.293], [8.396, 7.3, 23.049], [3.052, 5.725, 20.411], [3.404, 4.004, 19.399], [4.896, 7.3, 23.05], [3.148, 4.636, 24.157], [1.582, 1.888, 20.749], [1.397, 5.931, 24.525], [8.649, 1.011, 14.278], [6.851, 6.013, 20.318], [8.561, 1.931, 20.91], [1.556, 0.123, 18.219], [6.838, 0.991, 15.166], [3.033, 6.006, 16.105], [8.397, 3.493, 24.581], [8.397, 7.149, 21.002], [10.144, 5.883, 22.569], [1.141, 4.743, 20.274], [8.397, 2.049, 23.056], [4.587, 1.725, 20.86], [1.396, 3.49, 24.584], [3.139, 0.634, 22.57], [2.718, 6.705, 18.612], [3.146, 5.885, 22.57], [10.142, 0.634, 22.571], [3.001, 0.438, 20.542], [4.896, 8.74, 24.578], [6.644, 0.634, 22.57], [8.212, 3.067, 19.196], [3.361, 9.169, 19.47], [1.393, 0.681, 24.529], [6.648, 5.884, 22.567], [6.649, 3.163, 22.767], [3.145, 9.887, 24.155], [2.608, 0.868, 17.389], [4.281, 7.856, 16.977], [6.583, 2.947, 15.322], [6.364, 9.245, 19.109], [9.658, 1.216, 15.457], [0.163, 0.067, 15.49], [4.896, 6.67, 14.794], [6.179, 10.345, 16.732], [10.454, 4.86, 15.335], [1.726, 8.129, 17.02], [10.132, 8.398, 15.479], [10.134, 7.242, 18.801], [3.864, 0.962, 18.45], [5.21, 3.511, 17.284], [6.188, 5.345, 15.861], [2.22, 2.297, 17.156], [6.429, 3.976, 16.468], [0.777, 4.675, 17.313], [0.864, 6.834, 14.612], [3.245, 8.103, 14.145], [3.64, 10.251, 13.992], [2.886, 7.103, 17.107], [8.627, 0.996, 16.674], [5.508, 0.443, 13.971]]}, "structure_after_r2SCAN": {"cell_angstrom": [10.5, 10.5, 30.0], "elements": "O O O O O O O O O O Si O O Si O Si O Si Si Si O O Si O Si Si O O O O O O O O O Si Si Si Si O O O O Si Si Si Si O O O O O O Si O Si Si Si O Si Si O O O Si O O O O O O O Hf O O Hf O O O Hf Hf O Hf O Hf Hf Hf Hf O Hf O O Hf O O O Hf Hf Hf O O O O O O O O O O O O Hf Hf O Hf Hf O O O Hf O O Hf O O O O O Hf O O O O O O Hf O O Hf O O O O Hf P O O O P O Lu O Lu O Lu O O O O O P O O O Lu P O O", "tags": "000000101001100110010111001110000001011111110011010100101011101010111111111211222211112211212122112222211112221211221211111121212122122122112222111111111111111111111111", "positions_angstrom": [[5.554, 1.892, 6.392], [6.562, 4.452, 5.884], [10.26, 9.547, 7.83], [0.335, 1.472, 8.948], [4.855, 10.169, 7.757], [3.696, 0.195, 5.416], [9.599, 2.713, 11.388], [0.95, 10.071, 5.503], [8.776, 8.574, 14.047], [6.982, 8.707, 7.858], [5.445, 3.518, 6.686], [4.138, 5.903, 10.589], [3.908, 3.448, 11.63], [2.313, 3.588, 6.32], [0.058, 5.784, 8.095], [3.51, 6.984, 9.595], [10.528, 4.563, 13.109], [0.138, 5.9, 6.481], [1.889, 1.726, 8.552], [3.954, 5.018, 11.9], [4.656, 7.613, 8.662], [2.37, 6.142, 8.845], [9.414, 7.344, 17.526], [7.895, 3.55, 9.616], [2.177, 0.62, 5.876], [10.296, 10.442, 9.158], [7.416, 3.917, 12.14], [3.457, 0.841, 12.327], [7.278, 1.4, 11.115], [8.821, 9.131, 5.799], [3.919, 3.954, 6.228], [5.776, 3.847, 8.276], [0.394, 7.495, 6.131], [2.238, 0.575, 7.484], [6.264, 9.827, 5.616], [2.269, 7.136, 13.392], [7.304, 8.705, 6.244], [2.938, 2.087, 11.477], [0.877, 5.831, 9.456], [6.13, 8.464, 13.726], [8.735, 10.45, 9.614], [6.619, 5.66, 10.366], [1.363, 8.2, 12.49], [0.332, 3.691, 11.818], [7.601, 5.665, 6.326], [6.919, 4.729, 9.08], [7.467, 10.35, 10.614], [2.763, 5.704, 12.75], [7.612, 5.646, 7.949], [2.833, 8.231, 10.383], [9.173, 5.46, 5.88], [10.945, 2.619, 15.276], [2.057, 3.175, 7.867], [10.387, 9.056, 6.287], [0.683, 9.777, 10.357], [5.102, 0.3, 6.272], [6.85, 5.407, 11.952], [5.566, 8.991, 8.622], [0.751, 4.578, 10.457], [1.284, 8.385, 10.872], [8.049, 2.835, 11.062], [7.103, 7.134, 5.789], [5.36, 5.392, 12.744], [1.957, 2.213, 5.454], [7.598, 8.292, 13.028], [1.336, 4.87, 5.97], [6.073, 9.706, 10.001], [7.601, 6.673, 12.597], [1.533, 2.627, 12.045], [0.418, 7.159, 10.281], [2.814, 1.707, 9.884], [7.81, 9.291, 11.781], [5.789, 2.925, 18.906], [8.472, 4.104, 16.967], [7.067, 4.228, 19.614], [2.127, 7.476, 22.768], [8.088, 6.848, 18.284], [7.537, 1.818, 18.501], [9.126, 6.11, 24.244], [10.877, 4.811, 23.873], [5.629, 2.227, 22.771], [5.629, 6.107, 24.24], [10.837, 6.232, 20.223], [9.277, 8.864, 16.938], [2.048, 3.662, 18.368], [2.065, 8.73, 18.898], [7.375, 10.059, 23.87], [7.379, 4.814, 23.871], [10.859, 2.555, 18.647], [8.439, 10.465, 17.927], [7.375, 8.587, 22.478], [9.435, 4.946, 19.797], [2.126, 2.225, 22.772], [2.191, 7.366, 20.553], [2.125, 8.916, 24.293], [9.124, 0.858, 24.248], [5.471, 9.647, 17.638], [10.94, 1.08, 20.164], [10.874, 10.061, 23.871], [3.878, 3.336, 22.487], [10.877, 3.337, 22.485], [9.124, 8.916, 24.29], [5.63, 3.667, 24.297], [9.794, 6.571, 16.182], [1.904, 10.027, 20.403], [5.601, 6.739, 20.449], [3.901, 0.194, 15.96], [5.623, 0.858, 24.243], [10.877, 8.586, 22.481], [3.876, 8.588, 22.481], [10.02, 10.262, 19.093], [9.126, 7.475, 22.766], [3.764, 5.865, 20.144], [4.126, 4.168, 19.116], [5.626, 7.475, 22.766], [3.878, 4.811, 23.873], [2.318, 2.044, 20.452], [2.127, 6.106, 24.241], [9.302, 1.157, 13.966], [7.548, 6.17, 20.07], [9.288, 2.169, 20.638], [2.22, 0.263, 17.907], [7.466, 1.123, 14.823], [3.634, 6.044, 15.899], [9.127, 3.668, 24.298], [9.121, 7.297, 20.737], [10.874, 6.058, 22.285], [1.862, 4.889, 20.015], [9.127, 2.224, 22.773], [5.31, 1.881, 20.572], [2.126, 3.665, 24.3], [3.869, 0.809, 22.286], [3.402, 6.838, 18.353], [3.877, 6.06, 22.287], [10.872, 0.809, 22.288], [3.718, 0.595, 20.26], [5.626, 8.915, 24.294], [7.374, 0.809, 22.287], [8.947, 3.244, 18.896], [4.047, 9.318, 19.162], [2.124, 0.856, 24.245], [7.378, 6.059, 22.283], [7.379, 3.338, 22.484], [3.875, 10.062, 23.871], [3.282, 1.006, 17.092], [4.902, 7.945, 16.637], [7.274, 3.082, 15.033], [6.947, 9.447, 18.798], [10.298, 1.269, 15.167], [0.72, 0.054, 15.17], [5.342, 6.698, 14.607], [6.801, 10.524, 16.41], [10.754, 4.863, 15.226], [2.374, 8.235, 16.749], [10.504, 8.466, 15.091], [10.784, 7.443, 18.55], [4.544, 1.11, 18.154], [5.957, 3.707, 17.018], [6.869, 5.491, 15.518], [2.914, 2.44, 16.86], [7.148, 4.136, 16.149], [1.315, 4.814, 17.132], [1.246, 6.761, 14.557], [3.588, 7.963, 13.833], [4.358, 10.116, 13.711], [3.505, 7.201, 16.84], [9.255, 1.121, 16.371], [6.077, 0.707, 13.655]]}, "run_times": ["melt and quench of 2 cells with the learned potential PET-MAD, 64 runs (168 atoms): 2,691 to 5,800 s each on 4 vCPUs (AMD EPYC, Intel Xeon).", "r²SCAN relaxation, 128 runs (168 atoms): 142 to 1,393 s each on 16 vCPUs (AMD EPYC, Intel Xeon).", "HSE06 single point, 4 runs (168 atoms): 432 to 876 s each on 16 vCPUs (AMD EPYC, Intel Xeon)."]}